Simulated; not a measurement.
{"title": "Neutral ligand's displacement, on hydroxylated monoclinic HfO₂(-111), with 2.3 terminal OH and 2.3 bridging OH per nm²: a surface O displaces CO from Co(CO)₃(NO)", "sort": "neutral ligand's displacement", "process": "Steps of this sort occur in a precursor's half-cycle of atomic layer deposition. These molecules and this surface are one of many combinations that were calculated for comparison, and need not be a working process.", "equation": "Co(CO)₃(NO) → Co(CO)₂(NO)* + CO", "notation": "A star marks what is bound to the surface. CO is carbonyl and NO is nitrosyl.", "surface": "hydroxylated monoclinic HfO₂(-111), with 2.3 terminal OH and 2.3 bridging OH per nm²", "molecules": ["Co(CO)₃(NO), tricarbonyl(nitrosyl)cobalt", "CO, carbon monoxide"], "series": [{"series": "on several surfaces: a surface X displaces CO from Co(CO)₃(NO)", "what_changes": "the surface", "here": "hydroxylated monoclinic HfO₂(-111), with 2.3 terminal OH and 2.3 bridging OH per nm²"}, {"series": "on hydroxylated monoclinic HfO₂(-111), with 2.3 terminal OH and 2.3 bridging OH per nm²: a surface O displaces CO from a precursor of Co", "what_changes": "the rest of the precursor", "here": "Co(CO)₃(NO)"}], "method": {"slab": "The slab was cut from the bulk crystal, with 3 trilayers, of which the lowest is held. Water was split on it, at places that were sought with the learned potential PET-MAD and ranked in r²SCAN+rVV10. Its back has the same ending, which is held too. The cell has r²SCAN+rVV10's own lattice constants. A terminal OH can lean over to bridge two Hf at almost no change of energy, so an adsorbate can move it. On the like face of ZrO₂ every OH is bridging. For this record DFT relaxed all but the 45 held atoms of the slab's 126 (Hf₃₆H₁₂O₇₈), in a periodic cell of 11.87 by 12.09 Å at 114° (1.31 nm²) that is 27.5 Å high.", "dft": "Plane-wave PAW DFT in our DFT code, with a cutoff of 540 eV (around which the plane waves fade out), the Γ point alone, Gaussian smearing of 0.01 eV and a dipole correction. Each gas is one molecule in a box, at the same cutoff. Structures were converged on r²SCAN+rVV10's own forces, to 0.03 eV/Å unless a doubt says otherwise, by our optimiser, in which a learned potential only chooses the next point. Each energy is then a single point with a search for lower electronic states, magnetic ones included. The values in HSE06-D3(BJ), rev-vdW-DF2, RPBE and ωB97M-V are such single points on r²SCAN+rVV10's structures, and not those methods' own minima or saddles. RPBE has no dispersion term, so can put a state that dispersion binds, as it does a large adsorbed molecule, far too high.", "search": "Paths were searched with the potential PET-MAD (PET-MAD-S 1.6, learned from r²SCAN without spin), with D3(BJ) added. From 12 choices of reacting atoms it relaxed 224 poses with the bonds half made, tried to climb from 40 of them to saddles, and drove the bonds from 20 other starts, and found 37 paths, repeats included. The choices were of these sorts: at an OH bonded to one Hf; at an OH bonded to two Hf; at an O atom bonded to three Hf. A second learned potential made 187 further searches for saddles and relaxed 200 poses of the adsorbed gas. The path that is given began as the second potential's proposal. 9 of the lowest paths were then tried in DFT. The record gives one that runs downhill from the gas if there is one, and otherwise the lowest, preferring those without side reactions. Each saddle has a negative curvature in DFT, and was followed down on both sides. A lower path, or another reaction altogether, may exist. Any barrier between the gas and the path's start wasn't searched for in DFT.", "zero_point_terms": "They are harmonic, from the vibrations of 13 atoms at and around the reacting bonds, with all the others held. Each is for r²SCAN+rVV10's own states, and needn't suit a method whose value is between others.", "warnings": "The optimiser's points go through the program's interface for dynamics, which can warn of a trajectory's energy whenever the search jumps to an unrelated structure. A real change of electronic state at a given structure shows against its single point, and is then listed as a doubt."}, "known_errors": ["This sort of step hasn't been checked against measurements. Where 17 of our saddles' energies from the gas were set against experiments, mostly for small molecules on silicon and metals, r²SCAN+rVV10 was off by 0.38 eV on average (70% of their mean size), and too low in 16. On the same structures the error was 0.30 eV (55%) in rev-vdW-DF2, 0.28 eV (51%) in RPBE.", "In 97 random steps of this kind, searched with one potential, a second search with twice the tries found a path more than 0.1 eV lower, or one with no barrier, in 16, where barriers averaged 0.9 eV. Three slower ones hadn't ended, and neither search can find a mechanism that wasn't among its routes.", "On our structures, mostly of non-metals, VASP's single points repeated 133 of r²SCAN+rVV10's barriers to 0.008 eV on average (1% of their mean size), and 159 reaction energies to 0.012 eV (1%). A finer k-mesh moved such values by under 0.01 eV on average (under 1%), and by 0.17 eV at most.", "Energies are electronic ones, extrapolated to no smearing, with no zero-point, thermal or entropy terms and no spin–orbit coupling. They hold for this slab and coverage, and the slab's size wasn't varied for this case."], "doubts": ["Some of these results are doubtful; see the notes after them."], "reacting_bonds": {"site_and_mechanism": "at an O atom bonded to three Hf", "bonds_to_form": ["Co127–O114"], "bonds_to_break": ["Co127–C132"]}, "outcome": "One saddle was found on the path. The path's largest rise is from the adsorbed complex to the products apart.", "values": [{"quantity": "barrier", "definition": "The energy of the saddle less that of the adsorbed complex. The path itself starts 0.67 eV above the latter, and no barrier between those two was calculated.", "eV": {"r²SCAN+rVV10": 1.02, "HSE06-D3(BJ)": 0.78, "rev-vdW-DF2": 1.0, "RPBE": 1.31, "ωB97M-V": 0.69}, "agreement": "The slab's 4 methods with dispersion span 0.33 eV, or 32% of r²SCAN+rVV10's value.", "zero_point_term_to_add_eV": {"r²SCAN+rVV10": -0.07}}, {"quantity": "saddle's energy from the gas", "definition": "The energy of the saddle less that of the reactants apart. It's negative where the saddle lies below the gas's level.", "eV": {"r²SCAN+rVV10": 0.17, "HSE06-D3(BJ)": 0.0, "rev-vdW-DF2": 0.44, "RPBE": 1.8, "ωB97M-V": -0.13}, "agreement": "The slab's 4 methods with dispersion disagree on the sign, and span 0.57 eV, or 335% of r²SCAN+rVV10's value. RPBE, without dispersion, has the same sign as r²SCAN+rVV10.", "zero_point_term_to_add_eV": {"r²SCAN+rVV10": -0.04}}, {"quantity": "reverse barrier", "definition": "The energy of the saddle less that of the path's end.", "eV": {"r²SCAN+rVV10": 0.21, "HSE06-D3(BJ)": 0.2, "rev-vdW-DF2": 0.17, "RPBE": 0.14, "ωB97M-V": 0.23}, "agreement": "The slab's 4 methods with dispersion span 0.06 eV, or 29% of r²SCAN+rVV10's value.", "zero_point_term_to_add_eV": {"r²SCAN+rVV10": -0.03}}, {"quantity": "largest rise", "definition": "Each method's own largest rise from one state to a later one, between the reactants and the products, among the states that it calculated. In r²SCAN+rVV10 it's from the adsorbed complex to the products apart.", "eV": {"r²SCAN+rVV10": 1.16, "HSE06-D3(BJ)": 0.84, "rev-vdW-DF2": 1.07, "RPBE": 1.8, "ωB97M-V": 0.72}, "agreement": "The slab's 4 methods with dispersion span 0.44 eV, or 38% of r²SCAN+rVV10's value.", "zero_point_term_to_add_eV": {"r²SCAN+rVV10": -0.1}}, {"quantity": "adsorption energy", "definition": "The energy of the adsorbed complex less that of the reactants apart. It's negative where the gas binds, before it reacts. Only places near the reacting sites were searched.", "eV": {"r²SCAN+rVV10": -0.85, "HSE06-D3(BJ)": -0.78, "rev-vdW-DF2": -0.57, "RPBE": 0.5, "ωB97M-V": -0.81}, "agreement": "The slab's 4 methods with dispersion agree on the sign, and span 0.28 eV, or 33% of r²SCAN+rVV10's value. RPBE, without dispersion, has the opposite sign to r²SCAN+rVV10.", "zero_point_term_to_add_eV": {"r²SCAN+rVV10": 0.03}}, {"quantity": "reaction energy", "definition": "The energy of the products apart less that of the reactants apart. It's negative where the step releases energy. The surface after was relaxed from this path's end, and may not be in its lowest form.", "eV": {"r²SCAN+rVV10": 0.31, "HSE06-D3(BJ)": 0.06, "rev-vdW-DF2": 0.51, "RPBE": 1.36, "ωB97M-V": -0.09}, "agreement": "The slab's 4 methods with dispersion disagree on the sign, and span 0.60 eV, or 194% of r²SCAN+rVV10's value. RPBE, without dispersion, has the same sign as r²SCAN+rVV10.", "zero_point_term_to_add_eV": {"r²SCAN+rVV10": -0.07}}, {"quantity": "reaction energy before anything leaves", "definition": "The energy of the path's end less that of the reactants apart.", "eV": {"r²SCAN+rVV10": -0.04, "HSE06-D3(BJ)": -0.19, "rev-vdW-DF2": 0.27, "RPBE": 1.66, "ωB97M-V": -0.36}, "agreement": "The slab's 4 methods with dispersion disagree on the sign, and span 0.63 eV. RPBE, without dispersion, has the opposite sign to r²SCAN+rVV10.", "zero_point_term_to_add_eV": {"r²SCAN+rVV10": -0.01}}, {"quantity": "desorption energy of what leaves", "definition": "The energy of the products apart less that of the path's end. It includes the surface's relaxation afterwards, and no barrier to it was searched for.", "eV": {"r²SCAN+rVV10": 0.35, "HSE06-D3(BJ)": 0.26, "rev-vdW-DF2": 0.24, "RPBE": -0.3, "ωB97M-V": 0.27}, "agreement": "The slab's 4 methods with dispersion agree on the sign, and span 0.11 eV, or 31% of r²SCAN+rVV10's value. RPBE, without dispersion, has the opposite sign to r²SCAN+rVV10.", "zero_point_term_to_add_eV": {"r²SCAN+rVV10": -0.06}}], "rate_constants": {"about": "log₁₀ of rates in s⁻¹ over one saddle at one site, by harmonic transition-state theory. Each takes its method's energies, and r²SCAN+rVV10's quantum vibrations of the atoms that the zero-point terms cover, with those under 50 cm⁻¹ raised to that. The spread is that of the methods with dispersion. It isn't the whole error, since tunnelling, other paths, anharmonic motion and the other atoms' entropy are left out. None is given where a barrier is too low for the theory, or from a molecule that the method binds by under 3kT. They haven't been checked against measurements, and aren't rates of growth or etching.", "tables": [{"of": "From the gas over the saddle. It's for a free site and an ideal gas at 1 Torr, and holds while adsorbed molecules mostly desorb again. None is given where they would mostly fill the site. The products lie above this saddle, so the whole step can be far slower.", "rates": [{"celsius": 100, "log10_per_second": {"r²SCAN+rVV10": -2.2, "HSE06-D3(BJ)": 0.0, "rev-vdW-DF2": -5.9, "RPBE": -24.3, "ωB97M-V": 1.7}, "spread_in_decades": 7.6}, {"celsius": 200, "log10_per_second": {"r²SCAN+rVV10": -1.6, "HSE06-D3(BJ)": 0.1, "rev-vdW-DF2": -4.5, "RPBE": -19.1, "ωB97M-V": 1.5}, "spread_in_decades": 6.0}, {"celsius": 300, "log10_per_second": {"r²SCAN+rVV10": -1.2, "HSE06-D3(BJ)": 0.2, "rev-vdW-DF2": -3.6, "RPBE": -15.6, "ωB97M-V": 1.4}, "spread_in_decades": 5.0}, {"celsius": 400, "log10_per_second": {"r²SCAN+rVV10": -0.9, "HSE06-D3(BJ)": 0.4, "rev-vdW-DF2": -2.9, "RPBE": -13.1, "ωB97M-V": 1.3}, "spread_in_decades": 4.2}]}, {"of": "From the adsorbed complex over the saddle. The molecule can desorb instead, so this doesn't rank gases by how readily they react. The products lie above this saddle, so the whole step can be far slower.", "rates": [{"celsius": 100, "log10_per_second": {"r²SCAN+rVV10": -0.1, "HSE06-D3(BJ)": 3.1, "rev-vdW-DF2": 0.1, "RPBE": null, "ωB97M-V": 4.4}, "spread_in_decades": 4.5}, {"celsius": 200, "log10_per_second": {"r²SCAN+rVV10": 2.7, "HSE06-D3(BJ)": 5.2, "rev-vdW-DF2": 2.9, "RPBE": null, "ωB97M-V": 6.3}, "spread_in_decades": 3.6}, {"celsius": 300, "log10_per_second": {"r²SCAN+rVV10": 4.6, "HSE06-D3(BJ)": 6.6, "rev-vdW-DF2": 4.7, "RPBE": null, "ωB97M-V": 7.5}, "spread_in_decades": 2.9}, {"celsius": 400, "log10_per_second": {"r²SCAN+rVV10": 5.9, "HSE06-D3(BJ)": 7.6, "rev-vdW-DF2": 6.0, "RPBE": null, "ωB97M-V": 8.4}, "spread_in_decades": 2.5}]}, {"of": "Backwards from the path's end over the saddle. The molecule can desorb instead, so this doesn't rank gases by how readily they react.", "rates": [{"celsius": 100, "log10_per_second": {"r²SCAN+rVV10": 10.1, "HSE06-D3(BJ)": 10.3, "rev-vdW-DF2": 10.6, "RPBE": null, "ωB97M-V": 9.8}, "spread_in_decades": 0.8}, {"celsius": 200, "log10_per_second": {"r²SCAN+rVV10": 10.7, "HSE06-D3(BJ)": 10.8, "rev-vdW-DF2": 11.1, "RPBE": null, "ωB97M-V": 10.4}, "spread_in_decades": 0.7}, {"celsius": 300, "log10_per_second": {"r²SCAN+rVV10": 11.0, "HSE06-D3(BJ)": 11.1, "rev-vdW-DF2": 11.4, "RPBE": null, "ωB97M-V": 10.8}, "spread_in_decades": 0.6}, {"celsius": 400, "log10_per_second": {"r²SCAN+rVV10": 11.3, "HSE06-D3(BJ)": 11.4, "rev-vdW-DF2": 11.6, "RPBE": null, "ωB97M-V": 11.1}, "spread_in_decades": 0.5}]}]}, "notes": ["A separate search over sites and conformers found no product of this equation alone that lies more than 0.05 eV below this path's.", "In HSE06-D3(BJ) the atoms' moments differ much from r²SCAN+rVV10's in the arriving gas, the saddle, the path's end, the adsorbed complex and the surface after the step.", "In ωB97M-V the atoms' moments differ much from r²SCAN+rVV10's in the arriving gas, the saddle, the path's end, the adsorbed complex and the surface after the step."], "states": {"about": "All of these are r²SCAN+rVV10's, unless a key names another method. An atom's number is its place in the cell, and a bonded neighbour is any atom within about 1.3 times the sum of the covalent radii, which at a saddle can be a mere contact. Energies count from the surface before the step, with any arriving gas far away. An imaginary wavenumber is from DFT's curvature along a direction that the optimiser's model gave, so its size is a lower limit. Stiff vibrations are the harmonic ones above 1300 cm⁻¹, of the atoms around the reacting bonds alone. A slab's gap and edges are those of the whole thin slab at its k-points, surface states and underside included, so they aren't the material's own. Where a molecule has no bound empty level, its LUMO is a state of its box. The dipole is the whole cell's, and is positive where its positive end is on top.", "in_order": [{"state": "the surface before the step", "is": "a minimum", "bonded_neighbours_Å": {"O114": "Hf93 2.08, Hf102 2.12, Hf107 2.23"}, "bader_charges_e": {"O114": -1.36}, "gap_eV": {"r²SCAN+rVV10": 4.86, "HSE06-D3(BJ)": 5.98}, "band_edges_from_the_vacuum_eV": {"r²SCAN+rVV10": {"highest_filled": -7.01, "lowest_empty": -2.15}, "HSE06-D3(BJ)": {"highest_filled": -7.74, "lowest_empty": -1.76}}, "dipole_e_Å": 0.01}, {"state": "the arriving gas", "is": "a molecule of CoC₃NO₄", "lengths_Å": {"Co127–C132": 1.78}, "stiff_vibrations_per_cm": [1907, 2077, 2078, 2143], "bonded_neighbours_Å": {"Co127": "N134 1.64, C128 1.78, C132 1.78, C130 1.78", "C132": "O133 1.14, Co127 1.78"}, "bader_charges_e": {"Co127": 0.78, "C132": 1.01}, "homo_lumo_gap_eV": {"r²SCAN+rVV10": 3.35, "HSE06-D3(BJ)": 4.33}}, {"state": "the adsorbed complex", "is": "a minimum off the path, the lowest that was found with the gas whole, which may lie at another site", "energy_eV": -0.85, "lengths_Å": {"Co127–C132": 1.77, "O129–Hf106": 2.6, "O133–Hf102": 2.61}, "stiff_vibrations_per_cm": [1917, 1994, 2055, 2128], "bonded_neighbours_Å": {"Hf102": "O81 1.99, O104 2.12, O114 2.12, O96 2.13, O110 2.17, O90 2.24, O133 2.61", "Hf106": "O84 2.01, O94 2.05, O117 2.13, O86 2.13, O111 2.17, O112 2.25, O129 2.60", "Co127": "N134 1.64, C128 1.76, C132 1.77, C130 1.79", "O129": "C128 1.15, Hf106 2.60", "C132": "O133 1.15, Co127 1.77", "O133": "C132 1.15, Hf102 2.61"}, "bader_charges_e": {"Hf102": 2.71, "Hf106": 2.74, "Co127": 0.8, "O129": -1.24, "C132": 1.04, "O133": -1.23, "sum over the atoms from the gas": -0.01}, "gap_eV": {"r²SCAN+rVV10": 3.25, "HSE06-D3(BJ)": 4.21}, "dipole_e_Å": 0.26, "other_bonds_since_the_reactants": "Hf102–O133 and Hf106–O129 formed"}, {"state": "the path's start", "is": "a minimum", "energy_eV": -0.18, "lengths_Å": {"Co127–O114": 2.15, "Co127–C132": 1.84}, "other_bonds_since_the_reactants": "Hf107–N134 formed"}, {"state": "the saddle", "is": "a saddle", "energy_eV": 0.17, "lengths_Å": {"Co127–O114": 2.1, "Co127–C132": 2.5}, "angles_deg": {"C132–Co127–O114": 82}, "imaginary_wavenumber_per_cm": 127, "stiff_vibrations_per_cm": [1716, 2058, 2095, 2131], "bonded_neighbours_Å": {"O114": "Co127 2.10, Hf93 2.11, Hf102 2.14, Hf107 2.27", "Co127": "N134 1.69, C130 1.75, C128 1.78, O114 2.10", "C132": "O133 1.13, Hf102 2.58"}, "bader_charges_e": {"O114": -1.36, "Co127": 0.81, "C132": 1.06}, "gap_eV": {"r²SCAN+rVV10": 1.64, "HSE06-D3(BJ)": 2.75}, "dipole_e_Å": -0.11, "other_bonds_since_the_reactants": "Hf102–C132 and Hf107–N134 formed"}, {"state": "the path's end", "is": "a minimum", "energy_eV": -0.04, "lengths_Å": {"Co127–O114": 2.05, "Co127–C132": 3.33}, "stiff_vibrations_per_cm": [1806, 2047, 2100, 2194], "bonded_neighbours_Å": {"O114": "Co127 2.05, Hf93 2.13, Hf102 2.17, Hf107 2.29", "Co127": "N134 1.63, C130 1.75, C128 1.78, O114 2.05", "C132": "O133 1.13, Hf102 2.52"}, "bader_charges_e": {"O114": -1.35, "Co127": 0.77, "C132": 1.14}, "gap_eV": {"r²SCAN+rVV10": 2.42, "HSE06-D3(BJ)": 3.42}, "dipole_e_Å": -0.17, "other_bonds_since_the_reactants": "Hf102–C132 formed"}, {"state": "the surface after the step", "is": "a minimum", "lengths_Å": {"Co127–O114": 1.99}, "stiff_vibrations_per_cm": [1836, 2039, 2095], "bonded_neighbours_Å": {"O114": "Co127 1.99, Hf93 2.10, Hf102 2.14, Hf107 2.30", "Co127": "N134 1.64, C128 1.77, C130 1.78, O114 1.99"}, "bader_charges_e": {"O114": -1.34, "Co127": 0.82}, "gap_eV": {"r²SCAN+rVV10": 2.33, "HSE06-D3(BJ)": 3.32}, "band_edges_from_the_vacuum_eV": {"r²SCAN+rVV10": {"highest_filled": -6.06, "lowest_empty": -3.73}, "HSE06-D3(BJ)": {"highest_filled": -6.45, "lowest_empty": -3.13}}, "dipole_e_Å": -0.25}, {"state": "the leaving gas", "is": "a molecule of CO", "stiff_vibrations_per_cm": [2196], "bonded_neighbours_Å": {"C132": "O133 1.13"}, "bader_charges_e": {"C132": 1.21}, "homo_lumo_gap_eV": {"r²SCAN+rVV10": 7.82, "HSE06-D3(BJ)": 9.19}}]}, "structures": {"about": "Positions in Å of the reacting groups and the atoms that hold them, with the vacuum along +z. The slab is periodic in its plane, so two bonded atoms may be printed a cell apart. The minima and saddles are r²SCAN+rVV10's.", "the path's start": "Hf93 1.45 1.69 14.50; Hf102 4.50 3.24 14.81; Hf107 4.34 -0.22 15.10; O114 3.24 1.73 15.63; Co127 3.74 1.62 17.72; C128 2.20 1.80 18.62; O129 1.29 1.85 19.30; C130 5.10 1.24 18.76; O131 5.90 0.97 19.54; C132 4.19 3.40 17.90; O133 4.49 4.40 18.36; N134 3.57 -0.15 17.39; O135 3.45 -1.06 18.15", "the saddle": "Hf93 1.44 1.68 14.50; Hf102 4.49 3.23 14.84; Hf107 4.34 -0.23 15.09; O114 3.23 1.68 15.62; Co127 3.67 1.36 17.64; C128 2.48 2.23 18.64; O129 1.76 2.68 19.41; C130 5.07 1.16 18.67; O131 5.87 0.96 19.46; C132 4.94 3.49 17.36; O133 5.39 4.10 18.21; N134 3.22 -0.27 17.62; O135 3.19 -1.20 18.33", "the path's end": "Hf93 1.44 1.68 14.51; Hf102 4.49 3.23 14.87; Hf107 4.35 -0.23 15.10; O114 3.21 1.67 15.68; Co127 3.29 0.97 17.61; C128 2.17 2.03 18.49; O129 1.49 2.64 19.19; C130 4.80 1.23 18.47; O131 5.65 1.24 19.24; C132 5.14 3.72 17.25; O133 5.52 4.23 18.18; N134 3.05 -0.62 17.87; O135 3.11 -1.64 18.43"}, "notes_on_the_results": {"doubts": ["The path's start lies 0.67 eV above the adsorbed complex. No path up to it was converged, so a higher saddle may lie there. Or a much easier way may start from that complex."]}, "run_times": ["search for the step's paths with the learned potential PET-MAD and D3(BJ) (135 atoms): 7,903 s on 16 vCPUs (AMD EPYC).", "first guesses at the step's saddles with the learned potential PET-MAD and D3(BJ) (135 atoms): 692 s on 16 vCPUs (AMD EPYC).", "searches for saddles and their ends with a learned potential, and not DFT, 3 runs (135 atoms): 41 to 441 s each on one shared H100.", "turning groups about their bonds, with no energies: 4 s on 4 vCPUs (Intel Xeon).", "relaxations with a learned potential, and not DFT, 2 runs (133 to 135 atoms): 28 to 31 s each on one shared H100.", "checks of the proposed structures with the learned potential PET-MAD and D3(BJ), 2 runs (135 atoms): 83 to 531 s each on 8 vCPUs (AMD EPYC).", "r²SCAN+rVV10 relaxation in our DFT code, with the learned potential PET-MAD choosing the steps, 15 runs (126 to 135 atoms): 44 to 3,959 s each on 16 vCPUs (AMD EPYC, Intel Xeon).", "r²SCAN+rVV10 single point in our DFT code, with a search for lower electronic states, 13 runs (126 to 135 atoms): 99 to 1,015 s each on 16 vCPUs (AMD EPYC, AMD EPYC 9755, Intel Xeon).", "r²SCAN+rVV10 relaxation of a molecule in our DFT code, with the learned potential PET-MAD choosing the steps, 2 runs (2 to 9 atoms): 13 to 77 s each on 8 vCPUs (AMD EPYC).", "r²SCAN+rVV10 single point of a molecule in our DFT code, with a search for lower electronic states, 2 runs (2 to 9 atoms): 17 to 106 s each on 8 vCPUs (AMD EPYC, AMD EPYC 9755).", "r²SCAN+rVV10 search for saddles and their ends in our DFT code, with the learned potential PET-MAD choosing the steps (135 atoms): 2,813 s on 16 vCPUs (AMD EPYC).", "search for the lowest product with the learned potential PET-MAD and D3(BJ) (135 atoms): 659 s on 16 vCPUs (AMD EPYC).", "rev-vdW-DF2 single point of a molecule in our DFT code, with a search for lower electronic states, 2 runs (2 to 9 atoms): 40 to 42 s each on 8 vCPUs (AMD EPYC 9755, Intel Xeon).", "RPBE single point of a molecule in our DFT code, with a search for lower electronic states, 2 runs (2 to 9 atoms): 22 to 25 s each on 8 vCPUs (AMD EPYC 9755, Intel Xeon).", "HSE06-D3(BJ) single point of a molecule in our DFT code, with a search for lower electronic states (9 atoms): 13 s on one H100.", "ωB97M-V single point of a molecule in our DFT code, with a search for lower electronic states (9 atoms): 21 s on one H100.", "HSE06-D3(BJ) single point of a molecule in our DFT code, with a search for lower electronic states (2 atoms): 41 s on 8 vCPUs (Intel Xeon).", "ωB97M-V single point of a molecule in our DFT code, with a search for lower electronic states (2 atoms): 32 s on 8 vCPUs (AMD EPYC).", "rev-vdW-DF2 single point in our DFT code, with a search for lower electronic states (126 atoms): 54 s on 16 vCPUs (AMD EPYC).", "RPBE single point in our DFT code, with a search for lower electronic states (126 atoms): 48 s on 16 vCPUs (AMD EPYC).", "HSE06-D3(BJ) single point in our DFT code, with a search for lower electronic states (126 atoms): 24 s on one H200.", "ωB97M-V single point in our DFT code, with a search for lower electronic states (126 atoms): 51 s on one H200.", "rev-vdW-DF2 single points on 4 structures in our DFT code, with a search for lower electronic states (135 atoms): 1,116 s on 16 vCPUs (Intel Xeon 6975P-C).", "RPBE single points on 4 structures in our DFT code, with a search for lower electronic states (135 atoms): 1,092 s on 16 vCPUs (Intel Xeon Platinum 8488C).", "HSE06-D3(BJ) single points on 4 structures in our DFT code, with a search for lower electronic states (135 atoms): 157 s on one H100.", "ωB97M-V single points on 4 structures in our DFT code, with a search for lower electronic states (135 atoms): 394 s on one H100.", "r²SCAN+rVV10 force constants by finite differences in our DFT code, 5 runs (126 to 135 atoms): 443 to 1,718 s each on 16 vCPUs (AMD EPYC 9755, Intel Xeon 6975P-C).", "r²SCAN+rVV10 force constants by finite differences in our DFT code, 2 runs (2 to 9 atoms): 31 to 407 s each on 8 vCPUs (AMD EPYC, AMD EPYC 9755)."]}